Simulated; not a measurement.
{"formula": "ZnSnP2", "space_group": "I-42d", "property": "relaxed structure and ground state", "method": {"name": "r²SCANh", "program": "dft", "in_general": "The crystal is relaxed with density functional theory in a plane-wave PAW code, using r²SCANh, a hybrid of r²SCAN with a tenth of exact exchange, with spin. DFT starts from a learned potential's guess (PET-MAD or PET-OMat) where that lies near the starting structure, and from the starting structure too where the guess goes far. A few collinear magnetic orders are tried wherever a moment survives, and the relaxation keeps the starting symmetry unless such an order lowers it. All this is at 0 K, for perfectly ordered crystals, without zero-point energy, spin–orbit coupling, a Hubbard U or long-range dispersion forces. Here r²SCAN relaxes each crystal first and searches its magnetic orders. r²SCANh then relaxes it again on a coarser k-mesh, and its energy is corrected to the usual mesh by the change that r²SCAN shows between the two. That leaves an error of about 2 meV per atom in an insulator, and up to 20 in a metal. Where both functionals give a crystal no moments and a gap of over 0.15 eV, and r²SCAN shows that the coarser mesh displaces its structure, that is corrected in the same way."}, "structure": {"cell": {"a": 5.645, "c": 11.305}, "sites": [["Zn", "4a", 0, 0, 0], ["Sn", "4b", 0, 0, 0.5], ["P", "8d", 0.23, 0.25, 0.125]], "relaxed_in": "r²SCANh", "starting_structure": "a calculated one from the Materials Project", "before_relaxation": {"space_group": "I-42d", "cell": {"a": 5.648, "c": 11.324}, "sites": [["Zn", "4a", 0, 0, 0], ["Sn", "4b", 0, 0, 0.5], ["P", "8d", 0.2286, 0.25, 0.125]]}}, "values": {"volume_Å3_per_atom": 22.52, "density_g_per_cm3": 4.54, "formation_energy_eV_per_atom": -0.286, "band_gap_eV": 1.8, "least_direct_gap_eV": 1.8, "magnetic_order": "none"}, "notes_on_the_results": {"notes": ["Relaxed ZnSnP₂: space group I-42d, 8 atoms in the primitive cell, 22.52 Å³ per atom, 4.54 g/cm³", "Neighbours: Zn has 4 P at 2.38 Å [ZnP₄ tetrahedron]. Sn has 4 P at 2.51 Å [SnP₄ tetrahedron]. P has 2 Zn at 2.38 Å and 2 Sn at 2.51 Å. The shortest Zn–Sn distance is 3.99 Å, Zn–Zn 3.99 Å and Sn–Sn 3.99 Å.", "Formation energy: −0.286 eV per atom, from hcp Zn (space group P6_3/mmc), grey Sn (space group Fd-3m) and black P (space group Cmce; measured enthalpies start from red P or else from white P, which lies higher).", "Magnetism: no moments.", "r²SCAN had relaxed the crystal to 22.60 Å³ per atom.", "Band gap (r²SCANh): 1.80 eV, direct, at Γ. On this structure r²SCAN's gap is 1.30 eV, and direct."]}, "run_times": {"this_calculation": ["r²SCAN single point, 4 runs (8 atoms): from 5 s (32 k-points) to 30 s (75 k-points, spin-polarised) on 4 vCPUs (Intel Xeon), summing to 60 s.", "r²SCAN relaxation (8 atoms, 75 k-points, 4 steps): 18 s on 4 vCPUs (Intel Xeon).", "r²SCANh relaxation (8 atoms, 32 k-points, 4 steps): 77 s on 16 vCPUs (Intel Xeon).", "r²SCAN single point with band energies, 2 runs (8 atoms, 75 k-points): 9 s (bands at 38 k-points) and 14 s (bands at 16 k-points) on 4 vCPUs.", "r²SCANh single point with band energies (8 atoms, 75 k-points, bands at 2 k-points): 22 s on 16 vCPUs (AMD EPYC).", "Together these used 33 vCPU-minutes."]}}